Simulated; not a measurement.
{"formula": "BaZnAlF7", "space_group": "P2_1/c", "property": "band gap under pressure", "method": {"name": "r²SCAN, from cells of slightly less and more volume with the shape and atoms relaxed, at 0 K", "program": "dft", "known_error": "In our tests of r²SCAN on nine mostly stiff crystals without moments, the gap's dE/d ln V was on average 1.0 eV from the measured one and its dE/dP 7 meV per GPa, though a soft crystal's error per GPa can be many times that."}, "notes": ["The remaining notes are on the crystal's structure and ground state.", "The gap of a halide in r²SCAN is typically 25 to 35% too narrow, by our tests."], "values": {"gap_slope_with_pressure_meV_per_GPa": 49.1, "gap_slope_with_log_volume_eV": -3.39, "least_direct_gap_slope_with_log_volume_eV": -3.37, "hydrostatic_bulk_modulus_GPa": 69.0}, "structure": {"cell": {"a": 5.306, "b": 10.672, "c": 8.968, "beta": 94.69}, "sites": [["Ba", "4e", 0.2229, 0.1681, 0.0417], ["Zn", "4e", 0.1867, 0.563, 0.1136], ["Al", "4e", 0.3091, 0.6216, 0.7367], ["F", "4e", 0.0223, 0.5263, 0.7287], ["F", "4e", 0.1175, 0.7358, 0.2086], ["F", "4e", 0.1557, 0.0952, 0.4976], ["F", "4e", 0.2894, 0.594, 0.5355], ["F", "4e", 0.3269, 0.6494, 0.9343], ["F", "4e", 0.4117, 0.2106, 0.7802], ["F", "4e", 0.4966, 0.0223, 0.2611]], "relaxed_in": "r²SCAN", "starting_structure": "a guess, made by putting other elements into another crystal's structure, and relaxing or resizing it with learned potentials"}, "ground_state": {"method": "r²SCAN", "program": "dft", "energy_above_hull_meV_per_atom": 0, "band_gap_eV": 6.51, "magnetic_order": "none"}, "notes_on_the_results": {"notes": ["With 2% less and more volume (steps of 0.02 in ln V), and the shape and atoms relaxed, the pressure changes by +1.47 and −1.30 GPa, which is a bulk modulus of 69.0 GPa. Each 1% of volume changes a by 0.45%, b by 0.22% and c by 0.36%, and the angles too.", "The r²SCAN gap changes by +68 meV when squeezed and by −67 meV when stretched, so dE/d ln V is −3.39 eV and dE/dP is 49.1 meV per GPa.", "The gap stays direct, so the least direct gap has nearly the same slope."]}, "run_times": {"this_property": ["r²SCAN relaxation in a fixed cell, 7 runs (40 atoms, 84 k-points): from 18 s (2 steps) to 1.9 min (5 steps) on 16 vCPUs, summing to 7.0 min.", "r²SCAN single point with band energies, 3 runs (40 atoms, 24 k-points): from 27 s (bands at 27 k-points) to 49 s (bands at 68 k-points) on 16 vCPUs (Intel Xeon), summing to 1.8 min.", "Together these used 2.4 vCPU-hours."]}}